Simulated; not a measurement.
{"formula": "BaC2S2O6F6", "space_group": "C2/c", "property": "lattice thermal conductivity", "of": {"temperature_K": 300}, "method": {"name": "the phonons' Boltzmann equation with three-phonon, four-phonon and isotope scattering, and wave-like tunnelling between branches, on forces from r²SCAN+rVV10", "program": "The DFT code, phono3py 4.13 and FourPhonon 1.3, with our own scripts for the force constants", "known_error": "In our tests near 300 K, some in PBEsol, crystals that were too anharmonic for this method or had imaginary modes came out at 0.3 to 4 times the measured value."}, "notes": ["An element's sites are numbered in the order in which the structure lists them.", "Wavevectors q are in the reciprocal axes of the conventional cell.", "The remaining notes are on the crystal's structure and ground state.", "The gap in r²SCAN+rVV10 is typically 20 to 30% too narrow, by our tests."], "caution": "Some of these results are doubtful; see the notes after them.", "values": {"conductivity_W_per_m_K": null}, "structure": {"cell": {"a": 21.574, "b": 4.755, "c": 9.532, "beta": 108.65}, "sites": [["Ba", "4e", 0, 0.0568, 0.25], ["C", "8f", 0.1706, 0.3321, 0.5618], ["S", "8f", 0.0896, 0.4883, 0.5377], ["O", "8f", 0.05, 0.2455, 0.5509], ["O", "8f", 0.0695, 0.4091, 0.885], ["O", "8f", 0.0992, 0.3003, 0.1509], ["F", "8f", 0.1622, 0.1147, 0.4681], ["F", "8f", 0.1976, 0.2405, 0.6994], ["F", "8f", 0.2098, 0.4807, 0.0301]], "relaxed_in": "r²SCAN+rVV10", "starting_structure": "a measured one from the Crystallography Open Database"}, "ground_state": {"method": "r²SCAN+rVV10", "program": "dft", "energy_above_hull_meV_per_atom": 118, "magnetic_order": "none"}, "notes_on_the_results": {"notes": ["The conductivity isn't settled, since the calculation gives its phonons a mean width of 29.1% of their frequencies, counting none as over 100%, which is too wide for the method, whose limit is 8%. That width may be the method's error, since the crystal has stiff bonds, with phonons up to 1330 cm⁻¹, and where such bonds swing, as in a molecular ion, this method can overstate four-phonon scattering. Without four-phonon scattering, whose calculated rates are unsure once they are so high, the mean width would be 3.9%. The fitted force constants give no imaginary phonon.", "Much of the heat would pass by tunnelling between modes, which this method overestimates in a crystal of weakly bound layers, chains or molecules. The solution itself came to 0.81 W/(m K), as a mean over directions. That and the figures below may be far off, and count as no values. In our tests, crystals that were too anharmonic mostly came out at 0.4 to 0.9 times their measured conductivities, but CuI at 4 times. The force constants were fitted to the forces in 70 randomly displaced supercells, with Born charges found by perturbation theory with r²SCAN.", "By direction, the solution came to 0.56 W/(m K) along a, 0.89 along b and 0.99 along c, and its principal values are 0.54, 0.89 and 1.00. The lowest lies 8° from the normal to b and c. The lowest isn't settled, since much of it is tunnelling between modes, which this method overestimates across weakly bound layers or chains.", "The heat capacity is 1.96 MJ/(m³ K). In displacements as large as classical thermal motion's, the cubic forces are 13% of the harmonic ones. The strongest bonds set that figure, which says little of a loosely held atom. Over all the modes, most of which carry little heat, the phonons' widths are on average 29.1% of their frequencies, and would be 3.9% without four-phonon scattering. Four-phonon collisions make 52% of the scattering of those that carry the heat.", "Half of the heat is carried by phonons below 115 cm⁻¹, and nine tenths below 619, in a spectrum that reaches 1330 and whose widest gap runs from 765 to 1010. Half is carried by free paths of over 0.54 nm, in modes that hold 3.5% of the heat capacity. Half is carried by phonons that are faster than 1.1 km/s, and half by those that live longer than 0.66 ps. These medians follow whichever modes still carry the heat, so more scattering can raise them.", "By frequency, in steps of 100 cm⁻¹ from zero, the shares of the heat are 45, 26, 3, 6, 0, 1 and 16%, with 3% above 700. By branch, counted from the lowest at each wavevector, the first 6 carry 13, 12, 5, 5, 1 and 1%, and the other 96 together 63%.", "These are the 8 modes with the largest shares of the heat on this mesh of 126 wavevectors, each with its number of equivalent wavevectors, its frequency, speed and lifetime, and their joint share: branch 4 at q = (0, 1/7, 0), ×2, 35 cm⁻¹, 2.9 km/s, 1.1 ps, 3.7%; branch 2 at q = (1/3, 0, −1/3), ×2, 22 cm⁻¹, 2.0 km/s, 1.7 ps, 3.3%; branch 1 at q = (0, 1/7, 0), ×2, 17 cm⁻¹, 1.7 km/s, 2.9 ps, 3.3%; branch 1 at q = (1/3, 0, 0), ×2, 8 cm⁻¹, 1.3 km/s, 6.6 ps, 1.9%; branch 2 at q = (1/3, 1/7, 0), ×4, 22 cm⁻¹, 1.7 km/s, 0.86 ps, 1.6%; branch 72 at q = (1/3, 1/7, 0), ×4, 619 cm⁻¹, 2.0 km/s, 1.9 ps, 1.6%; branch 1 at q = (0, 1/7, 1/3), ×4, 21 cm⁻¹, 1.4 km/s, 1.2 ps, 1.4%; branch 3 at q = (1/3, 0, 0), ×2, 16 cm⁻¹, 2.9 km/s, 1.1 ps, 1.4%. The modes nearest Γ also stand for the longer waves that the mesh misses, so their shares, and those of the lowest frequencies, depend on the mesh. The four-phonon rates are sampled at random, so the lifetime and share of a mode that is scattered mostly that way can be far off.", "It would be 25% higher without four-phonon scattering, the same with one isotope of each element, and the same by relaxation times. Tunnelling between modes gives 91% of it, or 0.74 W/(m K), which is left out of the shares of the heat above. In grains of 100 nm, whose walls scatter every phonon, it is 0.81 W/(m K), or 100% as much. That includes 0.74 W/(m K) of tunnelling, which was calculated again with the walls' scattering added to the modes' widths. Of the heat in those grains, tunnelling aside, half is carried below 115 cm⁻¹ and nine tenths below 619, and the lowest three branches carry 30%. Tunnelling isn't calculated again for the mean values without four-phonon scattering and with one isotope of each element, but is held at 0.74 W/(m K).", "By the fitted force constants, the lowest optical mode at Γ is 27 cm⁻¹, with 63% of its kinetic energy on F (29% on F3 and 21% on F2) and 20% on Ba; and the lowest mode of the waves that double the cell, at the zone-boundary point q = (1, 0, 0), is 16 cm⁻¹, moving the atoms mostly along b, with 35% of its kinetic energy on Ba, 23% on O, 22% on F and 15% on S. Under 40 cm⁻¹ the fit can be off by tens of cm⁻¹, and can hide a weak instability. A mode can be low because its atoms are heavy, so these shares needn't show which atom is held most loosely.", "At 300 K its phonons are strongly damped. Heat then also shifts their frequencies, which is left out, and can change the value by a third or more. The widths and the four-phonon share may be too high, and the conductivity too low, since the crystal has stiff bonds, with phonons up to 1330 cm⁻¹, and where such bonds swing, as in a molecular ion, this method can overstate four-phonon scattering.", "A separate calculation of its harmonic spectrum, by frozen waves, found no imaginary mode at its own wavevectors.", "The remaining notes are on the crystal's structure and ground state.", "The crystal's relaxation moved far from the starting structure.", "Its volume ends 9% smaller than in the measured structure from which it began. The calculation leaves out thermal and zero-point expansion."]}, "run_times": {"this_property": ["Drawing of randomly displaced supercells: 4 s on 4 vCPUs (AMD EPYC).", "r²SCAN+rVV10 single point, 74 runs: from 9 s (102 atoms, 2 k-points) to 41 s (170 atoms, 6 k-points) on 16 vCPUs, summing to 24 min.", "r²SCAN DFPT permittivity and Born charges with their ground state (34 atoms, 24 k-points, further k-points of its own for the field's response): 24 s on 16 vCPUs (AMD EPYC).", "phono3py and FourPhonon, phonon Boltzmann transport with three-phonon scattering and randomly sampled four-phonon processes, after a fit of force constants to given forces (34 atoms, 126 three-phonon q-points): 13 min on 16 vCPUs (AMD EPYC).", "Together these used 9.9 vCPU-hours."]}}